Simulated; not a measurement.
{"formula": "Ta2MnCo", "space_group": "Fm-3m", "property": "plasma frequency and Fermi velocity", "method": {"name": "r²SCAN", "program": "The DFT code and BoltzTraP2 26.3.1", "known_error": "In our tests on 28 metals, its plasma frequencies missed the measured ones by 13% in the median and were mostly too high, most of all in the magnets Fe and FeSn, at 1.7 and 2.6 times the measured."}, "notes": ["BoltzTraP2 interpolated the bands from 286 irreducible k-points. The sums over the Fermi surface are at 300 K, without spin–orbit coupling. The plasma frequency is Drude's, unscreened. All electrons are taken to have one mean free path λ, which isn't calculated. Correlations that make electrons heavier are left out.", "These are the figures of the magnetic order that is given, and can change much with that order.", "The remaining notes are on the crystal's structure and ground state.", "r²SCAN puts the magnetic metals Cr, Fe and Co too low in energy beside many of their compounds, so one that has been made can seem unstable, most of all where that element is among its competing phases.", "r²SCAN can give a metal moments that are too large, or that the real one lacks, and can choose the wrong order."], "values": {"plasma_frequency_eV": 3.94, "rms_fermi_velocity_1e5_m_per_s": 5.23, "resistivity_times_mean_free_path_1e-16_ohm_m2": 17.7, "spin_polarisation_of_current_percent": -4}, "structure": {"cell": {"a": 6.116}, "sites": [["Ta", "8c", 0.25, 0.25, 0.25], ["Mn", "4a", 0, 0, 0], ["Co", "4b", 0.5, 0.5, 0.5]], "relaxed_in": "r²SCAN", "starting_structure": "a calculated one from the Alexandria database"}, "ground_state": {"method": "r²SCAN", "program": "dft", "energy_above_hull_meV_per_atom": 46, "magnetic_order": "ferromagnetic"}, "notes_on_the_results": {"notes": ["The mean plasma frequency is 2.73 eV for the majority spin and 2.83 eV for the minority spin, which add in squares. In these sums the two spins have 0.20 and 0.11 states per eV and atom, with root-mean-square velocities of 4.48 and 6.45 × 10⁵ m/s. With one relaxation time, the current's spin polarisation is 4%, in favour of the minority spin."]}, "run_times": {"this_property": ["r²SCAN single point with band energies, 3 runs (4 atoms, 16×16×16 k-mesh, spin-polarised): from 13 s (bands at 56 k-points) to 19 s (bands at 286 k-points) on 4 vCPUs (Intel Xeon), summing to 51 s.", "r²SCAN single point with band energies, 2 runs (4 atoms, 16×16×16 k-mesh, bands at 320 k-points, spin-polarised): 7 to 14 s each on 16 vCPUs.", "BoltzTraP2, band interpolation and Boltzmann transport, 3 runs (4 atoms, 6 bands): from 10 s (56 irreducible k-points) to 10 s (286 irreducible k-points) on 4 vCPUs (AMD EPYC), summing to 30 s.", "Together these used 11 vCPU-minutes."]}}